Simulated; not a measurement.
{"title": "Selective deposition: Ru(tmm)(CO)₃ [tricarbonyl(trimethylenemethane)ruthenium] on a layer of the inhibitor Et₂S [diethyl sulfide] on bare Cu(111)", "layer": {"each_molecule_binds_by": "Et₂S → C₄H₉S* + ½ H₂", "molecules_in_the_full_cell": 4, "molecules_per_nm2": 2.7, "note": "The layer is taken as given here, whether or not it would form and last at a process's temperature."}, "notation": "A star marks what is bound to the surface, and an inhibitor's group is written as its formula in square brackets.", "series": [{"series": "Selective deposition: Ru(tmm)(CO)₃ [tricarbonyl(trimethylenemethane)ruthenium] on a layer of Et₂S [diethyl sulfide] on each surface", "what_changes": "the surface"}, {"series": "Selective deposition: each precursor on a layer of Et₂S [diethyl sulfide] on bare Cu(111)", "what_changes": "the precursor"}, {"series": "Selective deposition: Ru(tmm)(CO)₃ [tricarbonyl(trimethylenemethane)ruthenium] on a layer of each inhibitor on bare Cu(111)", "what_changes": "the inhibitor"}], "method": {"slab": "The slab was cut from the bulk crystal, with 4 atomic layers. The lowest 2 are held at the bulk's places. Its pattern was then repeated in a wider cell. Learned potentials proposed the layer's packing. For this record DFT relaxed all but the 54 held atoms of the slab's 164 (Cu₁₀₈C₁₆H₃₆S₄), in a periodic cell of 13.08 by 13.08 Å at 120° (1.48 nm²) that is 30 Å high. Those atoms and that height are the full layer's.", "dft": "Plane-wave PAW DFT, with a cutoff of 540 eV (around which the plane waves fade out), a 2×2 mesh of k-points shifted from Γ by 0.5 and 0.5 of a step, Gaussian smearing of 0.2 eV and a dipole correction. Each gas is one molecule in a box, at the same cutoff. Structures were converged on r²SCAN+rVV10's own forces, to 0.05 eV/Å, or at worst 0.1, unless a doubt says otherwise, by our optimiser, in which a learned potential only chooses the next point. Each energy is then a single point with a search for lower electronic states, magnetic ones included. The values in optB88-vdW and rev-vdW-DF2 are such single points on r²SCAN+rVV10's structures, and not those methods' own minima or saddles.", "search": "The structures were proposed by the potential PET-MAD (PET-MAD-S 1.6, learned from r²SCAN without spin), with D3(BJ) added. For binding, the whole precursor was dropped on the layer from up to 32 starts, and the lowest were briefly annealed with the layer. A reaction's own start counts as bound too, unless the potential's way in to it has a hump that would hinder it. A lower start behind such a hump is noted, or listed as a reaction if it binds by over 1.8 eV. Each search's energies count from the lowest, in DFT, of a few forms of the layer alone, among them any lower one that it had itself made. These reactions were searched, unless a note says otherwise: up to three sorts with the face itself, at the roomiest places that the layer leaves, and the likeliest of a few sorts of attack on the inhibitor. For each, the precursor was lowered into the layer from up to 32 starts, held with its bonds half made, and annealed. The lowest structures were climbed to saddles, or scanned along those bonds. Where the top was low, the precursor was also drawn back out by stages, to look for a higher point on its way in. DFT then converged the best path's top and its products, but didn't follow the path between them. A saddle has a negative curvature in DFT along the reacting bonds, and may have soft unstable motions besides. Where none was reached, the top is a structure that springs held, without the springs' energy, which can lie above or below the true saddle. Where the way in has a top too, the values are for the one whose free energy at 500 K is estimated to be higher, and each rate takes whichever is higher by its own method and temperature. A second learned potential also annealed some of the best structures, and its structure is used where DFT found that clearly lower. A lower pose or path, or another reaction altogether, may exist.", "states": "All of these are r²SCAN+rVV10's, unless a key names another method. An atom's number is its place in the cell, and a bonded neighbour is any atom within about 1.3 times the sum of the covalent radii, which at a saddle can be a mere contact. Energies count from the surface before the step, with any arriving gas far away. The dipole is the whole cell's, and is positive where its positive end is on top. The room above a site is the mean distance to the inhibitors' nearest heavy atom from points 1.5, 3 and 4.5 Å above it, each counted up to 6 Å. Positions are those of the precursor and the atoms that hold it, with the vacuum along +z.", "rates": "Rates are by transition-state theory, from each named method's energies on r²SCAN+rVV10's structures, with a value for each temperature. The spread is the range of the methods' logarithms. rev-vdW-DF2 and optB88-vdW are close kin, so their agreement shows little. Gases are ideal, with their translation, rigid rotation, symmetry number and spin. Estimated vibrations come from a rule of ours, which turns a gas's rigid motions into soft vibrations and is fitted to calculated ones, so their prefactors are only typical ones. On 919 calculated states, most of them outside that fit, it misses the free energy's thermal part by 12% on average (about 13-fold in a rate at 280 °C), and by far more with bulky ligands, so it's shifted to match a like calculated state where there is one. For a bulky precursor that is bonded or reacting on an insulator's layer, that shift instead comes from fits of ours to how tightly its structure is held, made on about 4,000 calculated states. With each face left out in turn, they miss those states' thermal part by 5% on average (about threefold in a rate at 250 °C). They're less sure in the most crowded states, and at a top that is no saddle. On a conductor's layer the same fits are used, and are less sure, since they were made on insulators. They're corrected there by half of their mean miss on the clean face, for that precursor or else for others. Every site is taken to cover 0.2 nm², to match the calculated one, to ignore its neighbours and to trap each molecule that strikes it while it's empty. Desorption follows from that by detailed balance. “At once” marks a constant over kT/h, about 10¹³ s⁻¹, where this theory fails and no spread is given. A reaction's rate is how fast an unreacted site is converted for good, if that were its only reaction. A product can fall back until its by-product leaves, or until a further step uses it up, which is assumed to take a second. Only the time that a site spends unreacted is counted, so a rate can exceed that step's. The rate includes the wait for a molecule, so it can't exceed the collisions, and methods that all reach that limit may still differ on the barrier. Tunnelling, other conformers and a weakly bound molecule's free gliding are left out, so the spread isn't the whole error. These are single steps on an ideal face, and not rates of growth."}, "known_errors": ["This method's transition states missed our check against measurements: r²SCAN+rVV10 put 18 of 19, mostly of small molecules on silicon and metals, lower against the gas than experiments do, and was off by 0.38 eV on average (76% of their mean size, or 3.7 decades in a rate at 250 °C), and rev-vdW-DF2 by 0.30 eV (59%). A second check judged r²SCAN+rVV10's mean errors by pass marks that we fixed beforehand. Its measurements are mostly of small molecules, and its desorptions mostly of weakly bound ones, near 200 K. The 55 free-energy barriers to desorption from metals were 22% off, mostly too high, which passes, but is no better than guessing one value for all (rev-vdW-DF2 was 30% off, mostly too low, and misses). Without Au and Ag r²SCAN+rVV10's error is 32%, which would miss. The 31 on bare oxides and graphite were 18% off, which passes (rev-vdW-DF2 was 29% off, and misses). The 20 prefactors of desorption were 1.5 decades off, mostly too high, which only just passes, but is no better than guessing one value for all. The 16 free-energy barriers to a first reaction on metals were 26% off, mostly too low, which misses (rev-vdW-DF2 was 26% off, mostly too low, and misses). The 14 free-energy barriers to a layer's decomposition on metals were 51% off, mostly too high, which misses, and is no better than guessing one value for all (rev-vdW-DF2 was 50% off, and misses). The worst was four times too high, in a perfect layer that left its fragments no free site, and 3 more layers gave no value. The 10 chances that a precursor reacts at a collision were 4.2 decades off, too high in 8, which misses, and is no better than guessing one value for all (rev-vdW-DF2 was 4.0 decades off, too high in 8, and misses). About half of those references are our estimates from the dose that saturates a face, whereas the calculation is for its best site. The 12 chances that H₂ or CH₄ reacts at a collision with a metal were 1.6 decades off, too high in 12, which passes (rev-vdW-DF2 was 1.0 decades off, too high in 10, and passes). The 43 full layers' densities were 27% off, which misses. On metals the outcome was right for 42 of 43 molecules that react on heating, and 18 of 27 that leave whole, which misses. Another 5 of its slowest cases hadn't ended. No rate was checked for a precursor of Mo, Ru or Hf, on a native oxide, or for any precursor on a layer.", "The layer is one packing in a small periodic cell, on an ideal slab, and a missing molecule repeats in every cell. A real layer has a range of gaps, and boundaries and dirt, and can spread aside to make room. A co-reactant can also change it, as by hydrolysing a silane's remaining ligands. So these numbers don't say whether a real film grows. No barrier in a layer has been checked against a measurement.", "Forty cases on layers were searched again, from another seed and with twice the effort. In r²SCAN+rVV10, 76 bound states moved by 0.06 eV on average (5% of the binding), and three were lower by 0.2 to 0.9 eV. 126 reactions' tops moved by 0.15 eV (13% of their mean distance from the gas's level): 12 were lower by 0.2 to 1.3 eV, and 14 higher by 0.2 to 1.0. So the fastest rate at 250 °C moved over a hundredfold on 17 of 75 faces. Both searches share their potentials and their rules for sites, and can miss the same path.", "Outside the rates, energies are electronic ones, extrapolated to no smearing, with no zero-point, thermal or entropy terms and no spin–orbit coupling. They hold for this slab and coverage, and the slab's size wasn't varied for this case.", "These are calculated steps on ideal slabs, and no forecast of whether or where a film grows, even where the methods agree. A rule that we built on such steps called 22 of 50 published cases of selective deposition rightly (44%), where always saying “no selectivity” gets 25."], "on_the_full_layer": {"the_layer_alone": {"room_above_the_roomiest_site_Å": 2.5, "work_function_eV": 3.11, "dipole_e_Å": 1.52}, "binding": {"value": {"quantity": "adsorption energy of the whole precursor, which is negative where it binds", "eV": {"r²SCAN+rVV10": -0.4, "optB88-vdW": -0.5, "rev-vdW-DF2": -0.32}, "agreement": "The slab's 3 methods with dispersion agree on the sign, and span 0.18 eV, or 45% of r²SCAN+rVV10's value."}, "held_by": "no bond or hydrogen bond, going by distances", "shortest_distances_Å": {"its Ru to an inhibitor's H": 3.31}, "height_of_its_Ru_above_the_undisturbed_layer's_highest_heavy_atom_Å": 3.4, "bader_charge_of_the_bound_molecule_e": -0.02}, "reactions": [{"sort": "scission of its Ru–CO bond", "equation": "Ru(tmm)(CO)₃ → Ru(tmm)(CO)₂* + CO*"}, {"sort": "scission of its Ru–tmm bond", "equation": "Ru(tmm)(CO)₃ → Ru(CO)₃* + tmm*", "outcome": "Its products didn't keep their bonds as DFT relaxed them."}, {"sort": "an attack at a lone pair of the inhibitor's S", "equation": "[C₄H₉S]* + Ru(tmm)(CO)₃ → [C₄H₉S]Ru(tmm)(CO)₂* + CO"}], "not_searched": ["The clean face's reaction Ru(tmm)(CO)₃ → C₇H₅O₃Ru* + H*, by C–H scission wasn't searched here."], "rates": {"celsius": [150, 250, 350], "gas_pressure_Pa": 10, "log10_collisions_with_a_site_per_second": [4.2, 4.2, 4.1], "the_whole_molecule": {"vibrations": "estimated", "entropy_of_adsorption_J_per_mol_K_at_250_C_and_1_bar": -184, "desorption": {"log10_rate_constant_per_second": {"r²SCAN+rVV10": ["at once", "at once", "at once"], "rev-vdW-DF2": ["at once", "at once", "at once"], "optB88-vdW": [12.9, "at once", "at once"]}}, "log10_share_of_sites_taken_if_it_did_not_react": {"r²SCAN+rVV10": [-10.0, -10.7, -11.1], "rev-vdW-DF2": [-10.9, -11.4, -11.7], "optB88-vdW": [-8.7, -9.6, -10.3], "spread": [2.2, 1.8, 1.4]}}, "reactions": [{"equation": "Ru(tmm)(CO)₃ → Ru(tmm)(CO)₂* + CO*"}, {"equation": "[C₄H₉S]* + Ru(tmm)(CO)₃ → [C₄H₉S]Ru(tmm)(CO)₂* + CO, where the inhibitor's group is in square brackets", "vibrations": "estimated", "over_its_transition_state_from_the_bound_molecule": {"log10_prefactor_per_second_at_250_C": 13.0, "arrhenius_activation_energy_eV_at_250_C": {"r²SCAN+rVV10": 1.56, "rev-vdW-DF2": 1.61, "optB88-vdW": 1.52}, "log10_rate_constant_per_second": {"r²SCAN+rVV10": [-5.6, -2.0, 0.4], "rev-vdW-DF2": [-6.2, -2.5, 0.0], "optB88-vdW": [-5.1, -1.6, 0.7], "spread": [1.1, 0.9, 0.7]}}, "log10_reverse_rate_constant_per_second": {"r²SCAN+rVV10": [4.6, 6.1, 7.1], "rev-vdW-DF2": [5.1, 6.5, 7.4], "optB88-vdW": [4.9, 6.3, 7.2], "spread": [0.5, 0.4, 0.3]}, "desorption_of_its_by_product": "at once", "log10_chance_that_a_colliding_molecule_reacts_before_it_leaves": {"r²SCAN+rVV10": [-19.7, -16.9, -14.9], "rev-vdW-DF2": [-21.3, -18.1, -15.9], "optB88-vdW": [-18.0, -15.4, -13.7], "spread": [3.3, 2.7, 2.2]}, "log10_rate_per_site_per_second_if_it_were_the_only_reaction": {"r²SCAN+rVV10": [-15.5, -12.7, -10.7], "rev-vdW-DF2": [-17.1, -14.0, -11.8], "optB88-vdW": [-13.7, -11.3, -9.5], "spread": [3.4, 2.7, 2.3]}}]}}, "on_the_layer_with_one_molecule_missing": {"the_layer_alone": {"room_above_the_roomiest_site_Å": 4.3, "work_function_eV": 3.37, "dipole_e_Å": 1.3}, "binding": {"doubts": ["Some of these results are doubtful; see the notes after them."], "value": {"quantity": "adsorption energy of the whole precursor, which is negative where it binds", "eV": {"r²SCAN+rVV10": -0.88, "optB88-vdW": -0.27, "rev-vdW-DF2": -0.22}, "agreement": "The slab's 3 methods with dispersion agree on the sign, and span 0.66 eV, or 75% of r²SCAN+rVV10's value."}, "held_by": "bonding of its C to the face's Cu and bonding of its Ru to the face's Cu", "shortest_distances_Å": {"its C to the face's Cu": 2.06}, "height_of_its_Ru_above_the_undisturbed_layer's_highest_heavy_atom_Å": -1.2, "bader_charge_of_the_bound_molecule_e": -0.81, "notes_on_the_results": {"doubts": ["The search moved inhibitors by up to 2.2 Å across the face, and the energies include that. No barrier to those moves was calculated, so the layer may block more than this shows."]}}, "reactions": [{"sort": "scission of its Ru–CO bond", "equation": "Ru(tmm)(CO)₃ → Ru(tmm)(CO)₂* + CO*"}], "not_searched": ["No further reaction was searched, since in the learned potential the precursor reacts freely with the face itself."], "rates": {"celsius": [150, 250, 350], "gas_pressure_Pa": 10, "log10_collisions_with_a_site_per_second": [4.2, 4.2, 4.1], "the_whole_molecule": {"vibrations": "estimated", "entropy_of_adsorption_J_per_mol_K_at_250_C_and_1_bar": -205, "desorption": {"log10_prefactor_per_second_at_250_C": 18.6, "arrhenius_activation_energy_eV_at_250_C": {"r²SCAN+rVV10": 0.81}, "log10_rate_constant_per_second": {"r²SCAN+rVV10": [9.0, 10.9, 12.1], "rev-vdW-DF2": ["at once", "at once", "at once"], "optB88-vdW": ["at once", "at once", "at once"]}}, "log10_share_of_sites_taken_if_it_did_not_react": {"r²SCAN+rVV10": [-4.8, -6.7, -7.9], "rev-vdW-DF2": [-12.6, -13.1, -13.3], "optB88-vdW": [-12.1, -12.6, -12.9], "spread": [7.8, 6.4, 5.4]}}, "reactions": [{"equation": "Ru(tmm)(CO)₃ → Ru(tmm)(CO)₂* + CO*"}]}}, "run_times": ["annealing of the layer with the learned potential PET-MAD and D3(BJ), 2 runs (150 to 164 atoms): 424 to 443 s each on 16 vCPUs (AMD EPYC).", "search for the precursor's poses on the layer with the learned potential PET-MAD and D3(BJ), 2 runs (167 to 181 atoms): 960 to 1,131 s each on 16 vCPUs (AMD EPYC).", "search for the precursor's reaction in the layer with the learned potential PET-MAD and D3(BJ), 4 runs (167 to 181 atoms): 2,638 to 4,917 s each on 16 vCPUs (AMD EPYC, Intel Xeon).", "r²SCAN+rVV10 relaxation of a molecule in the DFT code, with the learned potential PET-MAD choosing the steps, 2 runs (2 to 17 atoms): 14 to 42 s each on 8 vCPUs (AMD EPYC).", "r²SCAN+rVV10 single point of a molecule in the DFT code, with a search for lower electronic states, 2 runs (2 to 17 atoms): 18 to 45 s each on 8 vCPUs (AMD EPYC).", "r²SCAN+rVV10 relaxation, with the learned potential PET-MAD choosing the steps, 17 runs (150 to 181 atoms): 89 to 1,165 s each on 16 vCPUs (AMD EPYC, Intel Xeon).", "anneals by molecular dynamics, and relaxations with a learned potential, and not DFT, 7 runs (167 to 181 atoms): 100 to 182 s each on one shared H100.", "r²SCAN+rVV10 single point, with a search for lower electronic states, 9 runs (150 to 181 atoms): 1,159 to 6,799 s each on 16 vCPUs (AMD EPYC, Intel Xeon).", "r²SCAN+rVV10 search for a saddle in the DFT code, with the learned potential PET-MAD choosing the steps, 6 runs (167 to 181 atoms): 646 to 8,079 s each on 16 vCPUs (AMD EPYC, Intel Xeon).", "r²SCAN+rVV10 held relaxation, with the learned potential PET-MAD choosing the steps (181 atoms): 525 s on 16 vCPUs (AMD EPYC).", "a run of the DFT code that needed more memory, 13 runs (179 to 181 atoms): 380 to 8,494 s each on 16 vCPUs (AMD EPYC, Intel Xeon).", "r²SCAN+rVV10 single point, with a search for lower electronic states, 4 runs (179 to 181 atoms): 902 to 2,760 s each on 32 vCPUs (AMD EPYC, Intel Xeon).", "rev-vdW-DF2 single point, with a search for lower electronic states, 10 runs (150 to 181 atoms): 465 to 1,820 s each on 16 vCPUs (AMD EPYC, Intel Xeon).", "optB88-vdW single point, with a search for lower electronic states, 7 runs (150 to 181 atoms): 639 to 3,425 s each on 16 vCPUs (AMD EPYC, Intel Xeon).", "rev-vdW-DF2 single point of a molecule in the DFT code, with a search for lower electronic states, 2 runs (2 to 17 atoms): 12 to 36 s each on 8 vCPUs (AMD EPYC).", "optB88-vdW single point of a molecule in the DFT code, with a search for lower electronic states, 2 runs (2 to 17 atoms): 10 to 38 s each on 8 vCPUs (AMD EPYC).", "rev-vdW-DF2 single point, with a search for lower electronic states, 3 runs (179 to 181 atoms): 478 to 914 s each on 32 vCPUs (AMD EPYC, Intel Xeon).", "optB88-vdW single point, with a search for lower electronic states, 6 runs (179 to 181 atoms): 619 to 1,839 s each on 32 vCPUs (Intel Xeon)."]}